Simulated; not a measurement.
{"formula": "Sc3ZrAl4", "space_group": "Pmma", "property": "Bader charges", "method": {"name": "r²SCAN, with Bader's analysis of the density", "program": "our DFT code", "known_error": "In our tests on over 100 crystals, our DFT code's and VASP's mean charges of an element differed by 0.01 e in the median, and by about 0.3 e at most, in perchlorates, where our DFT code's match a calculation with all the electrons."}, "notes": ["Sites are numbered by element in the order of the structure's list, and are given only where an element's atoms differ by 0.05 e or more.", "A Bader charge is not an oxidation state: in a salt it's usually smaller, and in an alloy it also counts how the atoms share the space.", "Our own script averages the atoms' charges, and gives any maximum of the density on a bond between two like atoms of a non-metal or metalloid to those atoms.", "Electrons between the atoms, as in an electride, count as an atom's unless the density has a maximum there."], "caution": "The crystal's structure or ground state is in some doubt; see the notes after the results.", "values": {"mean_charges_e": {"Sc": 1.27, "Zr": 0.63, "Al": -1.11}, "charges_of_unlike_sites_e": {"Al1": -1.03, "Al2": -1.19}, "mean_basin_volumes_Å3": {"Sc": 12.6, "Zr": 19.2, "Al": 24.3}}, "structure": {"cell": {"a": 9.749, "b": 6.163, "c": 5.126}, "sites": [["Sc", "2a", 0, 0, 0], ["Sc", "2e", 0.25, 0, 0.3604], ["Sc", "2f", 0.25, 0.5, 0.3653], ["Zr", "2b", 0, 0.5, 0], ["Al", "4h", 0, 0.2508, 0.5], ["Al", "4k", 0.25, 0.2494, 0.8494]], "relaxed_in": "r²SCAN", "starting_structure": "a calculated one from the Alexandria database"}, "ground_state": {"method": "r²SCAN", "program": "our DFT code", "energy_above_hull_meV_per_atom": 33, "magnetic_order": "antiferromagnetic"}, "notes_on_the_results": {"notes": ["The remaining notes are on the crystal's structure and ground state.", "DFT often gives a metal weak moments that the real one lacks, so this one's may not be real."]}, "run_times": {"this_property": ["Our DFT code, r²SCAN single point with Bader charges (32 atoms, 144 k-points, spin-polarised): 2.0 min on 16 vCPUs (AMD EPYC)."]}}